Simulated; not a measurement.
{"formula": "Li4TlSbO6", "space_group": "C2/m", "property": "relaxed structure and formation energy", "method": {"name": "r²SCAN", "program": "our DFT code", "known_error": "On oxides and halides in our tests, it missed measured formation enthalpies by 0.07 eV per atom and volumes by 1% on average. Its competing phases and elements may have used any of our builds. Put on one zero, their energies agreed within 0.13 meV per atom in nine of ten, but about one magnetic run in fifty ended in another state."}, "notes": ["A learned potential took the relaxation's first steps, and DFT finished it. No distortion of lower symmetry was looked for, except any that an order of spins or orbitals brings, so the crystal may be unstable against one.", "The values with spin–orbit coupling rest on a further run, with no atom moved. All the others leave it out. In our tests on six compounds, our DFT code and VASP differed by 0.01 eV per atom on average in the coupling's effect on the formation energy.", "The hull is built from a list of measured and predicted phases of these elements, in the same method. Most of those were relaxed by a learned potential and then loosely by DFT, which in a few left the potential's cell as it was.", "Without spin–orbit coupling, which lowers free atoms of Tl, Pb, Bi and Po, the cohesive energy is too high.", "A label such as Li1 counts that element's sites, in the structure's order.", "The formation energy is relative to bcc Li, hcp Tl, rhombohedral Sb and O₂ molecules.", "Our list of phases has no other structure of this formula, so none was compared.", "The gap in r²SCAN is typically 20 to 30% too narrow, by our tests."], "values": {"formation_energy_eV_per_atom": -1.754, "energy_above_hull_meV_per_atom": 20, "cohesive_energy_eV_per_atom": 4.09, "band_gap_eV": 1.93, "gap_is_direct": false, "least_direct_gap_eV": 2.22, "density_g_per_cm3": 6.12, "volume_Å3_per_atom": 10.17, "magnetic_order": "none", "formation_energy_with_spin_orbit_eV_per_atom": -1.743, "band_gap_with_spin_orbit_eV": 1.93, "least_direct_gap_with_spin_orbit_eV": 2.22, "dimensions_of_bonding": 3, "is_polar": false, "nearest_neighbours_Å": {"Sb–O": 1.97, "Li–O": 2.09, "Tl–O": 2.23}, "neighbours": {"Li1": "6 O (2 at 2.09, 2 at 2.16 and 2 at 2.41 Å) [LiO₆ octahedron, uneven bonds, angles 83 to 96°]", "Li2": "6 O (2 at 2.13, 2 at 2.18 and 2 at 2.22 Å) [LiO₆ octahedron, angles 80 to 94°]", "Tl": "6 O (4 at 2.23 and 2 at 2.28 Å) [TlO₆ octahedron, angles 79 to 101°]", "Sb": "6 O (2 at 1.97 and 4 at 2.01 Å) [SbO₆ octahedron]", "O1": "1 Sb at 1.97 Å, 4 Li (2 at 2.16 and 2 at 2.22 Å) and 1 Tl at 2.28 Å", "O2": "1 Sb at 2.01 Å, 4 Li at 2.09 to 2.41 Å and 1 Tl at 2.23 Å"}, "shortest_distances_of_other_pairs_Å": {"Li–Li": 2.92, "Li–Sb": 3.01, "Li–Tl": 3.03, "Tl–Sb": 3.14}, "lowest_mixture_of_other_formulas": [{"formula": "Li3SbO4", "space_group": "P2/c", "share_of_atoms": 0.667, "formation_energy_eV_per_atom": -2.022, "structure_is_from": "the Materials Project"}, {"formula": "LiTlO2", "space_group": "P4/nmm", "share_of_atoms": 0.333, "formation_energy_eV_per_atom": -1.279, "structure_is_from": "our own calculations"}], "energy_above_that_mixture_meV_per_atom": 20}, "structure": {"cell": {"a": 5.308, "b": 9.141, "c": 5.262, "beta": 107.08}, "sites": [["Li", "4g", 0, 0.3401, 0], ["Li", "4h", 0, 0.1709, 0.5], ["Tl", "2a", 0, 0, 0], ["Sb", "2d", 0, 0.5, 0.5], ["O", "4i", 0.2664, 0, 0.7307], ["O", "8j", 0.2211, 0.3441, 0.7315]], "relaxed_in": "r²SCAN", "before_relaxation": {"source": "a calculated one, made by putting other elements into a structure from the Materials Project or the Crystallography Open Database and relaxing it with the learned potential PET-OMat", "space_group": "C2/m", "cell": {"a": 5.398, "b": 9.309, "c": 5.333, "beta": 107.36}, "sites": [["Li", "4g", 0, 0.3449, 0], ["Li", "4h", 0, 0.1696, 0.5], ["Tl", "2a", 0, 0, 0], ["Sb", "2d", 0, 0.5, 0.5], ["O", "4i", 0.2683, 0, 0.7312], ["O", "8j", 0.2211, 0.3449, 0.732]]}}, "notes_on_the_results": {"notes": ["Through its 6 O, Li1 shares edges with 7 Li, 3 Tl and 2 Sb, and corners with 4 Li (Li–O–Li 171 to 172°) and 2 Sb. Through its 6 O, Li2 shares edges with 7 Li, 2 Tl and 3 Sb, and corners with 4 Li (Li–O–Li 171 to 172°) and 2 Tl. Through its 6 O, Tl shares edges with 10 Li and 2 Sb, and corners with 4 Li and 2 Sb. Through its 6 O, Sb shares edges with 10 Li and 2 Tl, and corners with 4 Li and 2 Tl.", "No moments survive from a start with parallel spins.", "The band gap is indirect, from the zone-boundary point k = (0, 1, 0) to Γ. The least direct gap lies at Γ. Here k is in the reciprocal axes of the conventional cell."]}, "run_times": {"relaxation_and_ground_state": ["Our DFT code, r²SCAN single point, 3 runs (12 atoms): from 6 s (60 k-points) to 18 s (80 k-points, spin-polarised) on 4 vCPUs (Intel Xeon), summing to 37 s.", "Our DFT code, r²SCAN relaxation (12 atoms, 80 k-points, 5 steps): 11 s on 4 vCPUs (Intel Xeon).", "Our DFT code, r²SCAN single point with band energies (12 atoms, 80 k-points, bands at 150 k-points): 9 s on 16 vCPUs (Intel Xeon).", "Our DFT code, r²SCAN single point with band energies (12 atoms, 80 k-points, bands at 10 k-points): 9 s on 4 vCPUs (Intel Xeon).", "Our DFT code, r²SCAN+SOC single point with band energies (12 atoms, 60 k-points, bands at 12 k-points): 14 s on 16 vCPUs (Intel Xeon).", "Together these used 9.9 vCPU-minutes."]}}